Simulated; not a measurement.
{"material": "TiNi₂Ga on Si(111)", "family": "metallic compounds on silicon and germanium", "design": {"semiconductor": "Si", "face": "(111)", "contact": "TiNi2Ga"}, "name": "TiNi₂Ga on Si(111)", "semiconductor": "Si", "semiconductor_face": "(111)", "contact": "TiNi2Ga", "contact_structure": "relaxed from COD 1522461", "contact_space_group": "Fm-3m", "spin": "none, so any magnetic order is left out", "terminating_element": null, "segregated_element": null, "method": "Periodic cells of alternating semiconductor and contact, each with two interfaces and its own orientation of the contact, which takes the strain. The learned potential PET-MAD chose each cell's endings and arrangement. Our DFT code then relaxed all but the semiconductor's middle in r²SCAN (PAW, 480 eV). A barrier joins r²SCAN's Fermi level to the bulk's HSE06 band edges through the electrostatic potential in that middle, with spin–orbit coupling in the valence edge. It and the interface energy are means of the cell's two interfaces. The interface energy is against the bulk semiconductor and the strained contact, whose strain energy is the learned potential's, at the chemical potentials given, which are in the middle of any range that is left free, and against the pure element for any added atoms. That with no reservoir has each cell at the potentials that favour it least, of those that the two crystals allow. A relaxation has settled once its forces are under 0.12 eV/Å and the next step promises under 0.03 eV, or once they are under 0.35 eV/Å and two steps have gained under 0.03 eV.", "check_against_measurements": {"summary": "This method failed its comparison with measurements on such contacts. Against published barriers of 12 compound contacts on Si and Ge, half of them sputtered nitrides and most with one reading, it was 0.30 eV off (root mean square). The difference between two contacts was 0.36 eV off, which is worse than the 0.26 eV of predicting none, and had the right sign in only 7 of 18 pairs that differ by 0.2 eV or more. Three of the nitrides, including the worst miss, had an amorphous layer at the interface, which the calculation lacks, but it fails without them too. SiGe and interface energies are unchecked. So these values are this method's, and aren't known to be a real contact's.", "properties": {}}, "notes": ["every interface is clean and at 0 K; the search lets the outer 3 to 4 Å of each crystal mix, which for a reactive metal can take up most or all of the contact, as that may be only 11 Å thick", "the search is short and can miss the lowest arrangement, and the barriers have no image lowering or band bending", "the k-mesh is shifted to leave out the zone's centre, so states at a band's very edge aren't sampled; a negative barrier means that the Fermi level lies in the band, and its size is rough", "VASP supplied the band edges' small steps from the k-mesh to the true extrema, and the spin–orbit shift"], "caution": "Some of these results are doubtful; see the notes after them.", "electron_barrier_eV": 0.44, "hole_barrier_eV": 0.68, "hse06_band_gap_eV": 1.12, "interface_energy_J_per_m2": -1.09, "interface_energy_with_no_reservoir_J_per_m2": -0.4, "values_are": "means over the cells", "cells_without_a_result": 0, "barrier_standard_error_eV": 0.1, "barrier_standard_error_is": "from the 0.14 eV by which such a contact's cells usually scatter", "chemical_potentials_against_the_elements_eV": {"Si": 0.0, "Ti": -0.75, "Ni": -0.37, "Ga": -0.75}, "cells": [{"contact_face": "(111)", "contact_strains_percent": [-6.7, -6.7], "area_angstrom2": 38.4, "formula": "Ga9Ni27Si44Ti12", "electron_barrier_eV": 0.37, "hole_barrier_eV": 0.75, "interface_energy_J_per_m2": -1.08, "rough_electron_barriers_at_the_semiconductors_upper_and_lower_faces_from_the_field_in_its_middle_eV": [0.19, 0.54], "depth_of_the_deepest_atom_whose_bonding_differs_from_the_bulks_angstrom": 4.0, "k_mesh": [6, 6, 1], "largest_force_eV_per_angstrom": 0.079, "relaxation_settled": true, "thickest_mixed_layer_angstrom": 1.3, "contact_atoms": 48, "contact_atoms_over_3.6_angstrom_from_the_semiconductors": 27, "structure_from_the_learned_potential": {"lattice_angstrom": [[0.0, 6.662, 0.0], [-5.77, -3.331, 0.0], [2.176, 0.977, 36.024]], "species": ["Ga", "Ga", "Ga", "Ni", "Ni", "Ni", "Ti", "Ti", "Ti", "Si", "Si", "Si", "Ni", "Ni", "Ni", "Ni", "Ni", "Si", "Si", "Si", "Si", "Si", "Si", "Si", "Si", "Si", "Si", "Si", "Si", "Si", "Si", "Si", "Si", "Si", "Si", "Si", "Si", "Si", "Si", "Si", "Si", "Si", "Si", "Si", "Si", "Si", "Si", "Si", "Si", "Si", "Si", "Si", "Si", "Ni", "Si", "Si", "Ni", "Ni", "Ni", "Si", "Si", "Si", "Ti", "Ti", "Ti", "Ni", "Ni", "Ni", "Ga", "Ga", "Ga", "Ni", "Ni", "Ni", "Ti", "Ti", "Ti", "Ni", "Ni", "Ni", "Ga", "Ga", "Ga", "Ni", "Ni", "Ni", "Ti", "Ti", "Ti", "Ni", "Ni", "Ni"], "cartesian_positions_angstrom": [[-0.079, 0.029, -14.237], [-3.775, 0.07, -14.238], [-1.891, 3.25, -14.239], [-3.868, 2.248, -13.374], [0.042, 2.245, -13.373], [-1.916, -1.142, -13.372], [-1.917, 1.117, -12.38], [0.006, 4.45, -12.346], [-3.84, -2.213, -12.204], [-1.858, -1.057, -10.863], [-3.832, 2.153, -10.864], [-0.065, 2.258, -10.866], [-2.002, 3.394, -10.628], [-3.85, -0.092, -10.628], [-5.675, -3.28, -10.626], [-1.92, 1.117, -9.695], [0.005, 4.449, -9.676], [-1.906, 3.329, -8.361], [-3.841, 0.016, -8.361], [-5.773, 3.33, -8.36], [-3.839, 4.444, -7.51], [-1.917, 1.115, -7.418], [-5.763, 1.115, -7.413], [-1.923, 1.11, -5.104], [-3.846, -2.221, -5.104], [0.0, 4.442, -5.104], [0.0, 2.221, -4.318], [-1.923, -1.11, -4.318], [-3.846, 2.221, -4.318], [0.0, 2.221, -1.963], [-1.923, -1.11, -1.963], [-3.846, 2.221, -1.963], [-3.846, 0.0, -1.178], [0.0, 6.662, -1.178], [-1.923, 3.331, -1.178], [-3.846, 0.0, 1.178], [0.0, 6.662, 1.178], [-1.923, 3.331, 1.178], [-1.923, 1.11, 1.963], [-3.846, -2.221, 1.963], [0.0, 4.442, 1.963], [-1.923, 1.11, 4.318], [-3.846, -2.221, 4.318], [0.0, 4.442, 4.318], [0.0, 2.221, 5.104], [-1.923, -1.11, 5.104], [-3.846, 2.221, 5.104], [-2.011, -1.104, 7.45], [-0.061, 2.281, 7.448], [-3.926, 2.26, 7.511], [-0.058, 0.029, 8.316], [-1.975, 3.321, 8.388], [-3.864, 0.044, 8.379], [-3.536, 2.077, 10.032], [-1.636, 5.414, 10.01], [-5.48, -1.245, 9.996], [-5.626, 3.281, 10.635], [-1.5, 3.272, 10.652], [-3.56, -0.29, 10.652], [-3.576, 4.184, 11.306], [-5.391, 1.056, 11.308], [-1.766, 1.043, 11.312], [-5.509, -1.234, 12.666], [-1.664, 5.428, 12.708], [-3.585, 2.097, 12.783], [-5.538, 0.965, 13.73], [-1.627, 0.969, 13.733], [-3.587, 4.352, 13.731], [-3.566, -0.04, 14.616], [-1.745, 3.179, 14.617], [-5.442, 3.145, 14.617], [-3.584, 2.095, 15.705], [-1.662, 5.426, 15.277], [-5.508, -1.236, 15.092], [-5.577, 0.891, 16.372], [-3.632, 4.422, 16.372], [-1.546, 0.97, 16.372], [-1.75, 3.198, 17.368], [-5.458, 3.132, 17.369], [-3.546, -0.046, 17.367], [-3.585, 2.094, 18.302], [-1.662, 5.424, 18.175], [-5.507, -1.237, 18.119], [-5.499, 0.911, 19.02], [-3.653, 4.344, 19.02], [-1.602, 1.028, 19.016], [-1.728, 3.311, 20.028], [-5.571, 3.093, 20.029], [-3.457, -0.124, 20.028], [-3.586, 2.093, 21.076], [-1.662, 5.424, 21.341], [-5.509, -1.237, 20.692]]}, "structure_relaxed_in_r2scan": {"lattice_angstrom": [[0.0, 6.662, 0.0], [-5.77, -3.331, 0.0], [2.172, 0.982, 36.144]], "species": ["Ga", "Ga", "Ga", "Ni", "Ni", "Ni", "Ti", "Ti", "Ti", "Si", "Si", "Si", "Ni", "Ni", "Ni", "Ni", "Ni", "Si", "Si", "Si", "Si", "Si", "Si", "Si", "Si", "Si", "Si", "Si", "Si", "Si", "Si", "Si", "Si", "Si", "Si", "Si", "Si", "Si", "Si", "Si", "Si", "Si", "Si", "Si", "Si", "Si", "Si", "Si", "Si", "Si", "Si", "Si", "Si", "Ni", "Si", "Si", "Ni", "Ni", "Ni", "Si", "Si", "Si", "Ti", "Ti", "Ti", "Ni", "Ni", "Ni", "Ga", "Ga", "Ga", "Ni", "Ni", "Ni", "Ti", "Ti", "Ti", "Ni", "Ni", "Ni", "Ga", "Ga", "Ga", "Ni", "Ni", "Ni", "Ti", "Ti", "Ti", "Ni", "Ni", "Ni"], "cartesian_positions_angstrom": [[-0.152, 0.097, -14.338], [-3.698, 0.108, -14.359], [-1.921, 3.164, -14.356], [-3.908, 2.276, -13.362], [0.047, 2.271, -13.354], [-1.931, -1.163, -13.356], [-1.922, 1.111, -12.397], [-0.002, 4.463, -12.278], [-3.861, -2.201, -12.157], [-1.895, -1.044, -10.834], [-3.836, 2.178, -10.847], [-0.075, 2.252, -10.841], [-2.0, 3.401, -10.643], [-3.87, -0.066, -10.628], [-5.698, -3.283, -10.622], [-1.938, 1.132, -9.673], [-0.014, 4.46, -9.648], [-1.903, 3.328, -8.368], [-3.832, 0.015, -8.357], [-5.768, 3.323, -8.354], [-3.82, 4.435, -7.518], [-1.888, 1.108, -7.411], [-5.741, 1.096, -7.402], [-1.923, 1.11, -5.104], [-3.846, -2.221, -5.104], [0.0, 4.442, -5.104], [0.0, 2.221, -4.318], [-1.923, -1.11, -4.318], [-3.846, 2.221, -4.318], [0.0, 2.221, -1.963], [-1.923, -1.11, -1.963], [-3.846, 2.221, -1.963], [-3.846, 0.0, -1.178], [0.0, 6.662, -1.178], [-1.923, 3.331, -1.178], [-3.846, 0.0, 1.178], [0.0, 6.662, 1.178], [-1.923, 3.331, 1.178], [-1.923, 1.11, 1.963], [-3.846, -2.221, 1.963], [0.0, 4.442, 1.963], [-1.923, 1.11, 4.318], [-3.846, -2.221, 4.318], [0.0, 4.442, 4.318], [0.0, 2.221, 5.104], [-1.923, -1.11, 5.104], [-3.846, 2.221, 5.104], [-2.081, -1.084, 7.44], [-0.116, 2.336, 7.439], [-3.995, 2.299, 7.486], [-0.116, 0.065, 8.28], [-2.025, 3.337, 8.385], [-3.899, 0.082, 8.374], [-3.484, 2.047, 9.947], [-1.61, 5.402, 10.002], [-5.459, -1.257, 9.992], [-5.603, 3.269, 10.574], [-1.464, 3.273, 10.619], [-3.54, -0.321, 10.61], [-3.56, 4.163, 11.283], [-5.356, 1.05, 11.292], [-1.742, 1.03, 11.295], [-5.498, -1.235, 12.609], [-1.651, 5.416, 12.631], [-3.561, 2.097, 12.748], [-5.552, 0.952, 13.696], [-1.594, 0.943, 13.701], [-3.574, 4.386, 13.691], [-3.572, 0.027, 14.662], [-1.787, 3.131, 14.662], [-5.368, 3.124, 14.646], [-3.586, 2.095, 15.887], [-1.65, 5.427, 15.098], [-5.501, -1.242, 15.023], [-5.625, 0.901, 16.351], [-3.602, 4.477, 16.342], [-1.524, 0.915, 16.357], [-1.782, 3.191, 17.427], [-5.432, 3.115, 17.432], [-3.538, -0.015, 17.453], [-3.582, 2.101, 18.429], [-1.661, 5.428, 18.227], [-5.513, -1.232, 18.017], [-5.541, 0.87, 19.006], [-3.675, 4.411, 19.021], [-1.541, 1.021, 19.015], [-1.812, 3.32, 20.124], [-5.521, 3.03, 20.131], [-3.43, -0.043, 20.136], [-3.599, 2.106, 21.436], [-1.67, 5.436, 21.499], [-5.514, -1.232, 20.517]]}}, {"contact_face": "(111)", "contact_strains_percent": [-6.7, -6.7], "area_angstrom2": 38.4, "formula": "Ga9Ni24Si48Ti12", "electron_barrier_eV": 0.52, "hole_barrier_eV": 0.6, "interface_energy_J_per_m2": -1.1, "k_mesh": [6, 6, 1], "largest_force_eV_per_angstrom": 0.084, "relaxation_settled": true, "thickest_mixed_layer_angstrom": 0.5, "contact_atoms": 45, "contact_atoms_over_3.6_angstrom_from_the_semiconductors": 27, "structure_from_the_learned_potential": {"lattice_angstrom": [[0.0, 6.662, 0.0], [-5.77, -3.331, 0.0], [1.905, 3.332, 37.724]], "species": ["Ga", "Ga", "Ga", "Ni", "Ni", "Ni", "Ti", "Ti", "Ti", "Si", "Si", "Si", "Ni", "Ni", "Ni", "Si", "Si", "Si", "Si", "Si", "Si", "Si", "Si", "Si", "Si", "Si", "Si", "Si", "Si", "Si", "Si", "Si", "Si", "Si", "Si", "Si", "Si", "Si", "Si", "Si", "Si", "Si", "Si", "Si", "Si", "Si", "Si", "Si", "Si", "Si", "Si", "Si", "Si", "Si", "Si", "Si", "Si", "Ni", "Ni", "Ni", "Si", "Si", "Si", "Ti", "Ti", "Ti", "Ni", "Ni", "Ni", "Ga", "Ga", "Ga", "Ni", "Ni", "Ni", "Ti", "Ti", "Ti", "Ni", "Ni", "Ni", "Ga", "Ga", "Ga", "Ni", "Ni", "Ni", "Ti", "Ti", "Ti", "Ni", "Ni", "Ni"], "cartesian_positions_angstrom": [[-3.841, 4.442, -15.275], [-5.765, 1.111, -15.275], [-1.918, 1.111, -15.275], [-5.764, -1.109, -14.439], [-1.917, 5.553, -14.439], [-3.84, 2.222, -14.439], [-5.764, 3.332, -13.402], [-3.841, 0.001, -13.402], [-1.918, 3.332, -13.402], [-1.917, 5.552, -11.979], [-5.764, -1.11, -11.979], [-3.841, 2.221, -11.979], [-1.917, 1.11, -11.5], [-3.84, 4.442, -11.5], [-5.763, 1.11, -11.501], [-1.913, 3.333, -10.591], [-3.836, 0.002, -10.591], [-5.76, 3.333, -10.592], [-3.84, 0.006, -8.236], [-1.92, 3.336, -8.236], [-5.765, 3.333, -8.236], [-5.765, 1.112, -7.462], [-1.916, 1.115, -7.462], [-3.844, 4.446, -7.463], [-1.923, 1.11, -5.104], [-3.846, -2.221, -5.104], [0.0, 4.442, -5.104], [0.0, 2.221, -4.318], [-1.923, -1.11, -4.318], [-3.846, 2.221, -4.318], [0.0, 2.221, -1.963], [-1.923, -1.11, -1.963], [-3.846, 2.221, -1.963], [-3.846, 0.0, -1.178], [0.0, 6.662, -1.178], [-1.923, 3.331, -1.178], [-3.846, 0.0, 1.178], [0.0, 6.662, 1.178], [-1.923, 3.331, 1.178], [-1.923, 1.11, 1.963], [-3.846, -2.221, 1.963], [0.0, 4.442, 1.963], [-1.923, 1.11, 4.318], [-3.846, -2.221, 4.318], [0.0, 4.442, 4.318], [0.0, 2.221, 5.104], [-1.923, -1.11, 5.104], [-3.846, 2.221, 5.104], [-1.927, 5.551, 7.463], [-5.774, -1.112, 7.463], [-3.85, 2.219, 7.463], [-5.774, 3.329, 8.23], [-3.852, -0.002, 8.231], [-1.929, 3.33, 8.23], [-0.014, 0.01, 10.59], [-3.86, 0.009, 10.59], [-1.937, 3.34, 10.589], [-1.938, -1.105, 11.501], [-3.861, 2.226, 11.501], [-0.015, 2.226, 11.501], [-0.016, 4.447, 11.98], [-1.939, 1.116, 11.98], [-3.862, -2.215, 11.98], [-0.016, 0.005, 13.405], [-1.939, 3.336, 13.405], [-3.862, 0.005, 13.405], [-1.938, 1.114, 14.443], [-3.861, -2.218, 14.443], [-0.014, 4.445, 14.444], [-0.015, 2.222, 15.28], [-1.938, -1.109, 15.28], [-3.861, 2.222, 15.28], [-1.938, 3.333, 15.998], [-3.861, 0.002, 15.998], [-0.015, 0.002, 15.998], [-3.861, -2.219, 17.057], [-0.015, 4.443, 17.057], [-1.938, 1.112, 17.057], [-0.014, 2.224, 18.09], [-1.938, -1.108, 18.09], [-3.861, 2.224, 18.09], [-1.937, 3.333, 18.865], [-3.86, 0.002, 18.865], [-0.014, 0.002, 18.865], [-3.86, -2.218, 19.641], [-0.014, 4.444, 19.641], [-1.937, 1.113, 19.641], [-0.014, 2.223, 20.671], [-1.937, -1.108, 20.671], [-3.861, 2.223, 20.671], [-1.937, 3.332, 21.727], [-3.86, 0.002, 21.727], [-0.014, 0.002, 21.727]]}, "structure_relaxed_in_r2scan": {"lattice_angstrom": [[0.0, 6.662, 0.0], [-5.77, -3.331, 0.0], [1.931, 3.317, 37.737]], "species": ["Ga", "Ga", "Ga", "Ni", "Ni", "Ni", "Ti", "Ti", "Ti", "Si", "Si", "Si", "Ni", "Ni", "Ni", "Si", "Si", "Si", "Si", "Si", "Si", "Si", "Si", "Si", "Si", "Si", "Si", "Si", "Si", "Si", "Si", "Si", "Si", "Si", "Si", "Si", "Si", "Si", "Si", "Si", "Si", "Si", "Si", "Si", "Si", "Si", "Si", "Si", "Si", "Si", "Si", "Si", "Si", "Si", "Si", "Si", "Si", "Ni", "Ni", "Ni", "Si", "Si", "Si", "Ti", "Ti", "Ti", "Ni", "Ni", "Ni", "Ga", "Ga", "Ga", "Ni", "Ni", "Ni", "Ti", "Ti", "Ti", "Ni", "Ni", "Ni", "Ga", "Ga", "Ga", "Ni", "Ni", "Ni", "Ti", "Ti", "Ti", "Ni", "Ni", "Ni"], "cartesian_positions_angstrom": [[-3.848, 4.447, -15.3], [-5.771, 1.116, -15.3], [-1.925, 1.116, -15.3], [-5.774, -1.104, -14.46], [-1.927, 5.558, -14.46], [-3.85, 2.227, -14.46], [-5.765, 3.333, -13.378], [-3.842, 0.002, -13.378], [-1.919, 3.333, -13.378], [-1.919, 5.554, -11.975], [-5.766, -1.108, -11.975], [-3.843, 2.223, -11.975], [-1.917, 1.111, -11.499], [-3.841, 4.442, -11.499], [-5.764, 1.111, -11.499], [-1.909, 3.327, -10.589], [-3.832, -0.004, -10.589], [-5.756, 3.327, -10.589], [-3.853, 0.006, -8.234], [-1.93, 3.337, -8.235], [-5.776, 3.336, -8.234], [-5.774, 1.114, -7.464], [-1.927, 1.114, -7.464], [-3.851, 4.445, -7.463], [-1.923, 1.11, -5.104], [-3.846, -2.221, -5.104], [0.0, 4.442, -5.104], [0.0, 2.221, -4.318], [-1.923, -1.11, -4.318], [-3.846, 2.221, -4.318], [0.0, 2.221, -1.963], [-1.923, -1.11, -1.963], [-3.846, 2.221, -1.963], [-3.846, 0.0, -1.178], [0.0, 6.662, -1.178], [-1.923, 3.331, -1.178], [-3.846, 0.0, 1.178], [0.0, 6.662, 1.178], [-1.923, 3.331, 1.178], [-1.923, 1.11, 1.963], [-3.846, -2.221, 1.963], [0.0, 4.442, 1.963], [-1.923, 1.11, 4.318], [-3.846, -2.221, 4.318], [0.0, 4.442, 4.318], [0.0, 2.221, 5.104], [-1.923, -1.11, 5.104], [-3.846, 2.221, 5.104], [-1.922, 5.55, 7.463], [-5.769, -1.112, 7.463], [-3.845, 2.219, 7.463], [-5.766, 3.328, 8.234], [-3.842, -0.004, 8.235], [-1.919, 3.328, 8.234], [-0.021, 0.009, 10.589], [-3.867, 0.009, 10.589], [-1.944, 3.34, 10.589], [-1.936, -1.106, 11.499], [-3.859, 2.225, 11.499], [-0.013, 2.225, 11.499], [-0.011, 4.445, 11.975], [-1.934, 1.114, 11.975], [-3.858, -2.218, 11.975], [-0.013, 0.004, 13.377], [-1.936, 3.335, 13.377], [-3.859, 0.004, 13.377], [-1.928, 1.11, 14.46], [-3.852, -2.221, 14.46], [-0.005, 4.441, 14.46], [-0.008, 2.222, 15.3], [-1.932, -1.109, 15.3], [-3.855, 2.222, 15.3], [-1.935, 3.334, 16.023], [-3.858, 0.003, 16.023], [-0.012, 0.003, 16.024], [-3.852, -2.222, 17.059], [-0.005, 4.44, 17.059], [-1.928, 1.109, 17.059], [-0.006, 2.219, 18.036], [-1.929, -1.112, 18.036], [-3.853, 2.219, 18.036], [-1.926, 3.328, 18.868], [-3.849, -0.003, 18.868], [-0.003, -0.003, 18.868], [-3.846, -2.226, 19.699], [0.001, 4.436, 19.699], [-1.922, 1.105, 19.699], [0.001, 2.215, 20.677], [-1.922, -1.116, 20.677], [-3.846, 2.215, 20.677], [-1.914, 3.321, 21.712], [-3.838, -0.01, 21.712], [0.009, -0.01, 21.712]]}}], "notes_on_the_results": {"notes": ["a negative interface energy may mean that the two crystals gain by reacting, or may come from where a free chemical potential was put in its range. The barrier is that of the arrangements found, and another search could give a different one", "the search could add or remove atoms at the chemical potentials given, as if from a reservoir, and the interface energy includes what that gained; had the two crystals been their only source, with pure elements left over, the same cells would give −0.40 J/m², or less if those elements reacted in turn"]}, "run_times": ["structure search with the learned potential PET-MAD, 3 runs (92 to 212 atoms): 621 to 1,341 s each on 16 vCPUs (AMD EPYC).", "r²SCAN relaxation in our DFT code, 2 runs (92 to 93 atoms): 61 to 111 s each on 16 vCPUs (AMD EPYC, Intel Xeon).", "r²SCAN single point in our DFT code (92 atoms): 694 s on 16 vCPUs (Intel Xeon).", "r²SCAN single point in our DFT code (93 atoms): 294 s on 16 vCPUs (Intel Xeon)."]}